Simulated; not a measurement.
{"formula": "AuF3", "space_group": "P6_122", "property": "orbital make-up of the electronic states", "method": {"name": "r²SCAN+rVV10, with Löwdin's projections of the states", "program": "our DFT code", "known_error": "In our tests on 61 crystals, our DFT code and VASP agreed within 0.05 eV on a centre and 1 point on a share nine times in ten, but another choice of orbitals often changes a share by 10 to 60% of itself, and typically moves a centre by 0.1 eV, or by 0.3 for an early metal's d and 0.7 for a metal's p."}, "notes": ["Our DFT code projects the states on free atoms' orbitals, made orthogonal by Löwdin's method, and our own script averages over energy, so counts and shares are approximate.", "A shell's centre is the mean energy of the middle 80% of its filled states, over all its element's atoms, and its marks are the means around their 10% and 90% points. Its count includes its share of the bonds, so a formally empty shell has one too.", "What a shell has below the lowest energy that is counted, as in the 2s bands of N, O and F, is left out, so its count can be short.", "Energies are from the valence-band top, and states are counted down to −12 eV. A shell may have gaps between its marks, so its centre is a mean and needn't be a level. Weight in a distant band can pull a mark far out, and the centre too.", "The shares of the highest filled and the lowest empty state are means over any states that are degenerate with them. Those within 0.3 eV can differ, since a flatter band nearby can outweigh that state.", "The rest of the states lies in shells that aren't named, such as most elements' outer s, or in no orbital, as between the atoms. Most metals' empty p shells aren't projected on, so their neighbours' counts and shares take in part of that weight.", "These states are calculated without spin–orbit coupling, which would split Au 5d.", "The remaining notes are on the crystal's structure and ground state.", "In our tests on compounds of Rh, Ir, Pd, Pt or Au with oxygen or a halogen, the gap in r²SCAN+rVV10 was typically 30 to 50% narrower than HSE06's, which may itself be too wide.", "With spin–orbit coupling a gap in r²SCAN+rVV10 is usually too narrow, so it needn't be nearer the real one than the gap without."], "values": {"filled_shells": {"Au 5d": {"electrons_per_atom": 8.7, "centre_eV": -2.79, "lower_mark_eV": -6.2, "upper_mark_eV": -0.4}, "F 2p": {"electrons_per_atom": 5.5, "centre_eV": -3.15, "lower_mark_eV": -6.2, "upper_mark_eV": -0.6}}, "shares_within_0.3_eV_of_the_valence_band_top_percent": {"F 2p": 48, "Au 5d": 47, "the rest": 5}, "shares_within_0.3_eV_of_the_conduction_band_bottom_percent": {"Au 5d": 51, "F 2p": 44, "the rest": 5}, "shares_of_the_highest_filled_state_percent": {"Au 5d": 49, "F 2p": 41, "the rest": 10}, "shares_of_the_lowest_empty_state_percent": {"Au 5d": 52, "F 2p": 43, "the rest": 5}}, "structure": {"cell": {"a": 4.981, "c": 16.574}, "sites": [["Au", "6b", 0.235, 0.47, 0.25], ["F", "6a", 0.1426, 0, 0], ["F", "12c", 0.2214, 0.5414, 0.6623]], "relaxed_in": "r²SCAN+rVV10", "starting_structure": "a calculated one from the Materials Project"}, "ground_state": {"method": "r²SCAN+rVV10", "program": "our DFT code", "energy_above_hull_meV_per_atom": 0, "magnetic_order": "none"}, "run_times": {"this_property": ["Our DFT code, r²SCAN+rVV10 single point with density of states (24 atoms, 108 k-points, 676-point k-mesh for the density of states): 47 s on 16 vCPUs (AMD EPYC)."]}}